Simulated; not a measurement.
{"formula": "Cu2FeCrO4", "space_group": "P-3m1", "property": "band gap and magnetic moments under pressure", "method": {"name": "r²SCAN+U (U = 2.5 eV on Fe and 1 eV on Cr), from cells of slightly less and more volume with the shape and atoms relaxed, at 0 K", "program": "dft", "known_error": "In our tests of r²SCAN on nine mostly stiff crystals without moments, the gap's dE/d ln V was on average 1.0 eV from the measured one and its dE/dP 7 meV per GPa, though a soft crystal's error per GPa can be many times that, and those tests say nothing of a magnet's slopes."}, "notes": ["The remaining notes are on the crystal's structure and ground state.", "r²SCAN binds monovalent Cu in oxides too weakly against divalent Cu and the metal, by about 0.1 eV for each Cu atom in our test against measurement. So it makes Cu₂O unstable against CuO and Cu, though the real one is stable.", "In our tests on oxides, the gap in r²SCAN with a U missed measured ones by 0.5 eV on average, and was about as often too wide as too narrow.", "r²SCAN+U can choose the wrong magnetic order, or give one to a crystal that really has none."], "caution": "Some of these results are doubtful; see the notes after them.", "structure": {"cell": {"a": 3.012, "c": 11.391}, "sites": [["Cu", "2d", "1/3", "2/3", 0.2522], ["Fe", "1a", 0, 0, 0], ["Cr", "1b", 0, 0, 0.5], ["O", "2d", "1/3", "2/3", 0.0918], ["O", "2d", "1/3", "2/3", 0.4132]], "relaxed_in": "r²SCAN+U (U = 2.5 eV on Fe and 1 eV on Cr)", "starting_structure": "a calculated one from the Open Quantum Materials Database"}, "values": {"gap_slope_with_pressure_meV_per_GPa": -4.3, "gap_slope_with_log_volume_eV": 0.68, "least_direct_gap_slope_with_log_volume_eV": 0.68, "log_moment_slope_with_log_volume": 0.13, "hydrostatic_bulk_modulus_GPa": 158}, "ground_state": {"method": "r²SCAN+U", "program": "dft", "energy_above_hull_meV_per_atom": 8, "band_gap_eV": 0.94, "magnetic_order": "ferrimagnetic", "kind_of_order_is_decided_in_this_method": false}, "notes_on_the_results": {"notes": ["With 2% less and more volume (steps of 0.02 in ln V), and the shape and atoms relaxed, in the same magnetic order, the pressure changes by +3.28 and −3.03 GPa, which is a bulk modulus of 158 GPa. Each 1% of volume changes a by 0.45% and c by 0.10%.", "The r²SCAN+U gap changes by −15 meV when squeezed and by +12 meV when stretched, so dE/d ln V is 0.68 eV and dE/dP is −4.3 meV per GPa.", "The gap stays direct, so the least direct gap has nearly the same slope.", "The integral of the spin density's size, which is 1.01 μB per atom, changes by −0.26% when squeezed and by +0.27% when stretched, so d ln m/d ln V is 0.13. The net moment doesn't change.", "A slope of under 1 eV in the volume is within the method's error, so even its sign is unsure.", "The remaining notes are on the crystal's structure and ground state.", "The magnetic order is undecided, since the lowest states are too close to rank with confidence.", "The gap depends on the order: in r²SCAN+U and on the same k-points, another state, with a net moment of 3.0 μB per formula unit, has a gap that is 0.20 eV wider."]}, "run_times": {"this_property": ["r²SCAN+U relaxation in a fixed cell, 5 runs (8 atoms, 576 k-points, spin-polarised): from 10 s to 13 s (both of those: 2 steps) on 16 vCPUs (AMD EPYC), summing to 61 s.", "r²SCAN+U single point with band energies, 3 runs (8 atoms, 576 k-points, bands at 50 k-points, spin-polarised): 22 to 23 s each on 4 vCPUs (AMD EPYC), summing to 68 s.", "Together these used 21 vCPU-minutes."]}}